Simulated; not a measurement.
{"formula": "Ba2CuTeO6", "space_group": "P-1", "property": "infrared spectrum", "method": {"name": "r²SCAN, from the harmonic vibrations at Γ and the Born charges, with those charges from Berry phases, and with the electronic permittivity in HSE06", "program": "dft", "known_error": "In our tests of r²SCAN on 200 measured infrared and Raman lines of 41 crystals, half of the frequencies were within 1.6% and nine in ten within 7%, soft ones worst, but no intensity was compared with a measurement; none of those tests was on a magnet."}, "notes": ["In our tests HSE06's electronic permittivity was 5% below the measured one in MnO, and 7 to 25% below PBEsol+U's in four oxides.", "By symmetry, the optical modes are 27Ag, seen in Raman spectra alone; and 30Au, seen in infrared spectra alone.", "Only a few kinds of bond are examined in naming a mode's motion, so it may also stretch others.", "The lines are at their harmonic, transverse frequencies. Stability away from Γ wasn't calculated. Intensities are areas, averaged over directions and for a mole of the formula as it's written. A relative one has the largest as 100, and is null where symmetry forbids the line. Only the main shares of the kinetic energy are given.", "The values leave out spin–orbit coupling.", "The remaining notes are on the crystal's structure and ground state.", "r²SCAN can choose the wrong magnetic order, or give one to a crystal that really has none."], "caution": "The crystal's structure or ground state is in some doubt; see the notes after the results.", "values": {"infrared_active_lines": 30, "strongest_line_cm-1": 354, "its_intensity_km_per_mol": 833, "total_intensity_km_per_mol": 6459, "highest_polar_longitudinal_frequency_cm-1": 720, "lines": [{"frequency_cm-1": 53, "symmetry": "Ag", "relative_intensity": null, "raman_active": true, "kinetic_energy": "O 50%, Ba 39%"}, {"frequency_cm-1": 59, "symmetry": "Au", "relative_intensity": 0, "raman_active": false, "kinetic_energy": "Ba 54%, Te 25%, O 18%"}, {"frequency_cm-1": 68, "symmetry": "Ag", "relative_intensity": null, "raman_active": true, "kinetic_energy": "O 50%, Ba 49%"}, {"frequency_cm-1": 74, "symmetry": "Ag", "relative_intensity": null, "raman_active": true, "kinetic_energy": "Ba 63%, O 28%"}, {"frequency_cm-1": 81, "symmetry": "Au", "relative_intensity": 2, "raman_active": false, "kinetic_energy": "Ba 66%, Te 20%"}, {"frequency_cm-1": 90, "symmetry": "Au", "relative_intensity": 8, "raman_active": false, "kinetic_energy": "Ba 77%"}, {"frequency_cm-1": 93, "symmetry": "Ag", "relative_intensity": null, "raman_active": true, "kinetic_energy": "Ba 85%"}, {"frequency_cm-1": 104, "symmetry": "Ag", "relative_intensity": null, "raman_active": true, "kinetic_energy": "Ba 74%, O 23%"}, {"frequency_cm-1": 105, "symmetry": "Au", "relative_intensity": 9, "raman_active": false, "kinetic_energy": "Ba 62%, Te 16%"}, {"frequency_cm-1": 111, "symmetry": "Ag", "relative_intensity": null, "raman_active": true, "kinetic_energy": "Ba 66%, O 33%"}, {"frequency_cm-1": 112, "symmetry": "Au", "relative_intensity": 28, "raman_active": false, "kinetic_energy": "Ba 43%, O 32%, Te 23%"}, {"frequency_cm-1": 118, "symmetry": "Ag", "relative_intensity": null, "raman_active": true, "kinetic_energy": "Ba 86%"}, {"frequency_cm-1": 123, "symmetry": "Ag", "relative_intensity": null, "raman_active": true, "kinetic_energy": "Ba 77%, O 23%"}, {"frequency_cm-1": 129, "symmetry": "Au", "relative_intensity": 22, "raman_active": false, "kinetic_energy": "Ba 55%, Te 16%, Cu 15%"}, {"frequency_cm-1": 138, "symmetry": "Au", "relative_intensity": 7, "raman_active": false, "kinetic_energy": "Ba 31%, Cu 26%, Te 22%"}, {"frequency_cm-1": 140, "symmetry": "Ag", "relative_intensity": null, "raman_active": true, "kinetic_energy": "O 57%, Ba 26%, Cu 18%"}, {"frequency_cm-1": 141, "symmetry": "Au", "relative_intensity": 5, "raman_active": false, "kinetic_energy": "Ba 42%, Te 30%, O 23%"}, {"frequency_cm-1": 147, "symmetry": "Ag", "relative_intensity": null, "raman_active": true, "kinetic_energy": "O 47%, Cu 35%, Ba 17%"}, {"frequency_cm-1": 147, "symmetry": "Au", "relative_intensity": 21, "raman_active": false, "kinetic_energy": "Cu 40%, Te 28%, Ba 16%"}, {"frequency_cm-1": 154, "symmetry": "Ag", "relative_intensity": null, "raman_active": true, "kinetic_energy": "Cu 48%, O 44%"}, {"frequency_cm-1": 178, "symmetry": "Ag", "relative_intensity": null, "raman_active": true, "kinetic_energy": "O 89%"}, {"frequency_cm-1": 191, "symmetry": "Au", "relative_intensity": 5, "raman_active": false, "kinetic_energy": "Te 58%, O 31%"}, {"frequency_cm-1": 198, "symmetry": "Ag", "relative_intensity": null, "raman_active": true, "kinetic_energy": "O 75%, Cu 21%"}, {"frequency_cm-1": 207, "symmetry": "Au", "relative_intensity": 17, "raman_active": false, "kinetic_energy": "O 49%, Cu 41%"}, {"frequency_cm-1": 224, "symmetry": "Au", "relative_intensity": 3, "raman_active": false, "kinetic_energy": "O 89%"}, {"frequency_cm-1": 242, "symmetry": "Ag", "relative_intensity": null, "raman_active": true, "kinetic_energy": "Cu 66%, O 33%", "motion": "stretches Cu–O"}, {"frequency_cm-1": 245, "symmetry": "Au", "relative_intensity": 3, "raman_active": false, "kinetic_energy": "O 84%"}, {"frequency_cm-1": 256, "symmetry": "Au", "relative_intensity": 13, "raman_active": false, "kinetic_energy": "O 76%"}, {"frequency_cm-1": 260, "symmetry": "Ag", "relative_intensity": null, "raman_active": true, "kinetic_energy": "Cu 64%, O 35%"}, {"frequency_cm-1": 268, "symmetry": "Au", "relative_intensity": 29, "raman_active": false, "kinetic_energy": "O 54%, Cu 40%"}, {"frequency_cm-1": 279, "symmetry": "Au", "relative_intensity": 7, "raman_active": false, "kinetic_energy": "O 85%"}, {"frequency_cm-1": 316, "symmetry": "Au", "relative_intensity": 13, "raman_active": false, "kinetic_energy": "O 95%"}, {"frequency_cm-1": 333, "symmetry": "Au", "relative_intensity": 30, "raman_active": false, "kinetic_energy": "O 64%, Te 33%"}, {"frequency_cm-1": 346, "symmetry": "Au", "relative_intensity": 66, "raman_active": false, "kinetic_energy": "O 68%, Te 30%"}, {"frequency_cm-1": 349, "symmetry": "Au", "relative_intensity": 23, "raman_active": false, "kinetic_energy": "O 81%"}, {"frequency_cm-1": 354, "symmetry": "Au", "relative_intensity": 100, "raman_active": false, "kinetic_energy": "O 52%, Te 42%"}, {"frequency_cm-1": 358, "symmetry": "Ag", "relative_intensity": null, "raman_active": true, "kinetic_energy": "O 99%"}, {"frequency_cm-1": 371, "symmetry": "Ag", "relative_intensity": null, "raman_active": true, "kinetic_energy": "O 100%"}, {"frequency_cm-1": 386, "symmetry": "Au", "relative_intensity": 42, "raman_active": false, "kinetic_energy": "O 71%, Te 25%"}, {"frequency_cm-1": 389, "symmetry": "Ag", "relative_intensity": null, "raman_active": true, "kinetic_energy": "O 99%"}, {"frequency_cm-1": 391, "symmetry": "Au", "relative_intensity": 22, "raman_active": false, "kinetic_energy": "O 76%, Te 16%"}, {"frequency_cm-1": 392, "symmetry": "Ag", "relative_intensity": null, "raman_active": true, "kinetic_energy": "O 100%"}, {"frequency_cm-1": 403, "symmetry": "Ag", "relative_intensity": null, "raman_active": true, "kinetic_energy": "O 99%"}, {"frequency_cm-1": 447, "symmetry": "Au", "relative_intensity": 30, "raman_active": false, "kinetic_energy": "O 86%"}, {"frequency_cm-1": 477, "symmetry": "Ag", "relative_intensity": null, "raman_active": true, "kinetic_energy": "O 95%", "motion": "stretches Cu–O"}, {"frequency_cm-1": 556, "symmetry": "Ag", "relative_intensity": null, "raman_active": true, "kinetic_energy": "O 98%", "motion": "stretches Te–O"}, {"frequency_cm-1": 569, "symmetry": "Ag", "relative_intensity": null, "raman_active": true, "kinetic_energy": "O 100%", "motion": "stretches Te–O"}, {"frequency_cm-1": 574, "symmetry": "Ag", "relative_intensity": null, "raman_active": true, "kinetic_energy": "O 100%", "motion": "stretches Te–O"}, {"frequency_cm-1": 585, "symmetry": "Au", "relative_intensity": 78, "raman_active": false, "kinetic_energy": "O 87%", "motion": "stretches Te–O"}, {"frequency_cm-1": 586, "symmetry": "Ag", "relative_intensity": null, "raman_active": true, "kinetic_energy": "O 100%", "motion": "stretches Te–O and Cu–O"}, {"frequency_cm-1": 607, "symmetry": "Au", "relative_intensity": 44, "raman_active": false, "kinetic_energy": "O 93%", "motion": "stretches Te–O"}, {"frequency_cm-1": 611, "symmetry": "Au", "relative_intensity": 29, "raman_active": false, "kinetic_energy": "O 88%", "motion": "stretches Te–O"}, {"frequency_cm-1": 619, "symmetry": "Au", "relative_intensity": 40, "raman_active": false, "kinetic_energy": "O 88%", "motion": "stretches Te–O"}, {"frequency_cm-1": 644, "symmetry": "Au", "relative_intensity": 75, "raman_active": false, "kinetic_energy": "O 92%", "motion": "stretches Te–O"}, {"frequency_cm-1": 672, "symmetry": "Ag", "relative_intensity": null, "raman_active": true, "kinetic_energy": "O 100%", "motion": "stretches Te–O"}, {"frequency_cm-1": 695, "symmetry": "Ag", "relative_intensity": null, "raman_active": true, "kinetic_energy": "O 99%", "motion": "stretches Te–O and Cu–O"}, {"frequency_cm-1": 696, "symmetry": "Au", "relative_intensity": 4, "raman_active": false, "kinetic_energy": "O 87%", "motion": "stretches Te–O"}]}, "structure": {"cell": {"a": 5.722, "b": 5.878, "c": 10.138, "alpha": 74.19, "beta": 88.72, "gamma": 61.06}, "sites": [["Ba", "2i", 0.1278, 0.7388, 0.3772], ["Ba", "2i", 0.2929, 0.4345, 0.8517], ["Cu", "2i", 0.3962, 0.1837, 0.2152], ["Te", "1a", 0, 0, 0], ["Te", "1f", 0.5, 0, 0.5], ["O", "2i", 0.1547, 0.6386, 0.1251], ["O", "2i", 0.1622, 0.0957, 0.1268], ["O", "2i", 0.1665, 0.1998, 0.3757], ["O", "2i", 0.328, 0.8826, 0.9105], ["O", "2i", 0.3709, 0.2756, 0.5931], ["O", "2i", 0.3798, 0.7963, 0.6418]], "relaxed_in": "r²SCAN", "starting_structure": "a calculated one from the Open Quantum Materials Database"}, "ground_state": {"method": "r²SCAN", "program": "dft", "energy_above_hull_meV_per_atom": 0, "magnetic_order": "antiferromagnetic"}, "notes_on_the_results": {"notes": ["The Born charges, as means over directions and each element's atoms, are 2.84 for Ba, 2.00 for Cu, 5.05 for Te and −2.12 for O. A line's dipole needn't follow from the mean Born charges, since their principal values run from 1.44 to 2.42 for Cu, from 3.35 to 6.34 for Te and from −3.50 to −1.56 for O.", "The remaining notes are on the crystal's structure and ground state.", "The crystal's relaxation began in space group C2/m with 20 atoms in the primitive cell, and didn't keep that symmetry.", "Without a U, the gap in r²SCAN of a compound with moments on an open d shell can be several times too narrow."]}, "run_times": {"this_property": ["r²SCAN finite-difference Γ-point phonons with their ground state (40 atoms, 48 k-points, spin-polarised): 3.5 h on 16 vCPUs (AMD EPYC).", "r²SCAN single point with Berry-phase polarisation, 61 runs (40 atoms, 112 k-points, spin-polarised): 10 to 21 min each on 16 vCPUs (AMD EPYC), summing to 13 h.", "HSE06 single point (40 atoms, 16 k-points, spin-polarised): 1.9 min on 16 vCPUs (AMD EPYC).", "HSE06 DFPT permittivity and Born charges with their ground state (40 atoms, 16 k-points, spin-polarised): 80 min on 32 vCPUs (AMD EPYC).", "Together these used 315 vCPU-hours."]}}